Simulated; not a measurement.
{"formula": "(NH4)2VF5", "space_group": "Pnma", "property": "relaxed structure and formation energy", "method": {"name": "r²SCAN+U+rVV10 (U = 1 eV on V)", "program": "dft", "known_error": "On molecular and organic crystals with hydrogen in our tests, none with a Hubbard U, it put 14 formation energies 0.1 eV per atom below their measured enthalpies, and made volumes 5% too small, on average. Its competing phases and elements may have used one too. Put on one zero, their energies agreed within 0.13 meV per atom in nine of ten, but about one magnetic run in fifty ended in another state."}, "notes": ["The hull is built from a list of measured and predicted phases of these elements, in the same method. Most of those were relaxed by a learned potential and then loosely by DFT, which in a few left the potential's cell as it was.", "The energies of the metals with a U, and of O₂, F₂ and Cl₂, each have a shift that is fitted to measured formation enthalpies.", "In our tests on fluorides of Cr and Co, the method favoured the metal's higher valence by about 0.2 eV per metal atom, which bears on the energy above the hull.", "The formation energy leaves out zero-point energy, which matters with so much hydrogen, and in our tests those of compounds rich in N–H bonds lay 0.06 to 0.19 eV per atom below their measured enthalpies.", "A label such as N1 counts that element's sites, in the structure's order.", "The formation energy is relative to N₂ molecules, H₂ molecules, V's fitted energy and F₂'s fitted energy.", "Our list of phases has no other structure of this formula, so none was compared.", "In our tests on oxides, the gap in r²SCAN with a U missed measured ones by 0.5 eV on average, and was about as often too wide as too narrow.", "r²SCAN+U+rVV10 can choose the wrong magnetic order, or give one to a crystal that really has none."], "caution": "Some of these results are doubtful; see the notes after them.", "values": {"formation_energy_eV_per_atom": -1.549, "energy_above_hull_meV_per_atom": 0, "band_gap_eV": 2.03, "gap_is_direct": false, "least_direct_gap_eV": 2.05, "density_g_per_cm3": 2.36, "volume_Å3_per_atom": 8.02, "magnetic_order": "antiferromagnetic", "kind_of_order_is_decided_in_this_method": false, "net_moment_μB_per_formula_unit": 0.0, "dimensions_of_bonding": 1, "is_polar": false, "nearest_neighbours_Å": {"N–H": 1.02, "H–F": 1.76, "V–F": 1.91}, "neighbours": {"N1 and N2": "4 H at 1.02 to 1.03 Å", "H1": "1 N at 1.03 Å, facing 2 F at 1.95 Å (N–H···F 132°)", "H2 and H4": "1 N at 1.02 Å, facing 2 F at 2.01 to 2.20 Å (N–H···F 130°)", "H3, H5 and H6": "1 N at 1.03 Å, facing 1 F at 1.76 to 1.89 Å (N–H···F 155 to 169°)", "V": "6 F (4 at 1.91 and 2 at 2.01 Å) [VF₆ octahedron, angles 86 to 94°]", "F1": "1 H at 1.82 Å (bonded to another atom) and 2 V at 2.01 Å (V–F–V 138°)", "F2 and F3": "1 H at 1.76 to 1.89 Å (bonded to another atom) and 1 V at 1.91 Å"}, "shortest_distances_of_other_pairs_Å": {"V–V": 3.75}, "lowest_mixture_of_other_formulas": [{"formula": "NH4VF4", "space_group": "P4_2/mbc", "share_of_atoms": 0.625, "formation_energy_eV_per_atom": -1.883, "structure_is_by_analogy": true}, {"formula": "NH4F", "space_group": "P-43m", "share_of_atoms": 0.375, "formation_energy_eV_per_atom": -0.957, "structure_is_from": "our own calculations"}], "energy_above_that_mixture_meV_per_atom": -14}, "measured": ["Measured at 93 K: a = 6.315 Å, b = 7.636 Å and c = 10.921 Å (Aldous et al., Inorganic Chemistry, 2007; COD 4307563). The relaxed volume is 2.5% smaller. In the measured cell, the relaxed fractional coordinates put every atom but H within 0.16 Å of its measured place, and every H within 0.38 Å. A measured place of H is often rough, above all where it was found with X-rays, which hardly see H and put it too near the atom that it is bonded to.", "Measured: volume 8.23 Å³/atom (93 K, diffraction)."], "structure": {"cell": {"a": 6.166, "b": 7.502, "c": 11.095}, "sites": [["N", "4c", -0.0037, 0.25, 0.3654], ["N", "4c", 0.438, 0.25, 0.7984], ["H", "4c", 0.0661, 0.25, 0.642], ["H", "4c", 0.1594, 0.25, 0.3805], ["H", "4c", 0.2984, 0.25, 0.8491], ["H", "4c", 0.4686, 0.25, 0.2257], ["H", "8d", 0.0721, 0.6369, 0.5979], ["H", "8d", 0.0517, 0.637, 0.2461], ["V", "4a", 0, 0, 0], ["F", "4c", 0.1045, 0.25, 0.9723], ["F", "8d", 0.0936, 0.5467, 0.8388], ["F", "8d", 0.2184, 0.0567, 0.5599]], "relaxed_in": "r²SCAN+U+rVV10 (U = 1 eV on V)", "before_relaxation": {"source": "a measured one from the Crystallography Open Database", "space_group": "Pnma", "cell": {"a": 6.315, "b": 7.636, "c": 10.921}, "sites": [["N", "4c", 0.0159, 0.25, 0.3612], ["N", "4c", 0.4275, 0.25, 0.8019], ["H", "4c", 0.058, 0.25, 0.666], ["H", "4c", 0.156, 0.25, 0.352], ["H", "4c", 0.34, 0.25, 0.863], ["H", "4c", 0.465, 0.25, 0.214], ["H", "8d", 0.018, 0.649, 0.608], ["H", "8d", 0.084, 0.656, 0.26], ["V", "4a", 0, 0, 0], ["F", "4c", 0.0935, 0.25, 0.985], ["F", "8d", 0.1055, 0.5343, 0.8383], ["F", "8d", 0.2284, 0.0534, 0.5659]]}}, "notes_on_the_results": {"notes": ["DFT reaches this structure both by itself and after a learned potential has taken the relaxation's first steps. No distortion of lower symmetry was looked for, except any that an order of spins or orbitals brings, so the crystal may be unstable against one.", "The lowest orders that were compared lie within 1 meV per magnetic atom of each other, so in this method the crystal would order only below about 10 K, if at all, unless other pairs of spins couple more strongly.", "Through its 6 F, V shares corners with 2 V (V–F–V 138°). That count leaves out N.", "The strongest bonds, judged by their lengths, form chains and separate NH₄ groups, and the shortest contact between those is H–F at 1.76 Å. Between atoms other than H it is N–F at 2.75 Å.", "The NH₄F in the mixture lies 11 meV per atom below a measured form, which is in space group P6_3mc (COD 2107259).", "The relaxed crystal is itself among the listed phases, and the Materials Project or the COD lists a sample in its space group.", "The magnetic order is undecided, since the lowest states are too close to rank with confidence.", "The gap depends on the order: in r²SCAN+U+rVV10 and on the same k-points, another state, with a net moment of 1.0 μB per formula unit, has a gap that is 0.22 eV narrower.", "Occupations of the d shells' natural orbitals, out of 1 for each spin, with U = 1 eV on V: V, majority 0.99 × 2, 0.24, 0.16, 0.13 and minority 0.20, 0.16, 0.10, 0.07 × 2.", "The electrons with a U may settle in several states, and this is the lowest that a search found in this cell.", "The band gap is indirect, from the zone-boundary point k = (0.5, 0, 0) to Γ. The least direct gap lies at Γ. Here k is in the reciprocal axes of the conventional cell."]}, "run_times": {"relaxation_and_ground_state": ["The learned potential PET-OMat, first guess at the structure, which DFT may not use (64 atoms): 16 s on 4 vCPUs (Intel Xeon).", "r²SCAN+U+rVV10 single point, 23 runs: from 12 s (64 atoms, 16 k-points, light settings) to 36 s (128 atoms, 12 k-points, spin-polarised, light settings) on 16 vCPUs (AMD EPYC), summing to 8.3 min.", "r²SCAN+U+rVV10 search for the lowest filling of the orbitals, 3 runs (64 atoms, 8 k-points, spin-polarised, light settings): 24 s to 3.1 min each on 16 vCPUs (AMD EPYC), summing to 6.6 min.", "r²SCAN+U+rVV10 relaxation, 5 runs (64 atoms, spin-polarised): from 33 s (18 k-points, 7 steps) to 95 s (90 k-points, 4 steps) on 16 vCPUs (AMD EPYC), summing to 4.8 min.", "r²SCAN+U+rVV10 single point with band energies, 2 runs (64 atoms, 90 k-points, spin-polarised): 66 s (bands at 34 k-points) and 82 s (bands at 75 k-points) on 16 vCPUs (AMD EPYC).", "Together these used 5.9 vCPU-hours."]}}